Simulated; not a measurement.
{"formula": "RbAuI2", "space_group": "R-3m", "property": "Mössbauer parameters", "of": {"nucleus": "197Au"}, "method": {"name": "r²SCAN+rVV10", "program": "dft", "known_error": "Those of linear gold(I) were 11 to 38% too small, and those of square-planar gold(III) up to 1.9 mm/s off, most of all where the measured one is near zero."}, "notes": ["Spin–orbit coupling is left out, which can move the gradients at and beside Au and I. In our tests it moved some heavy elements' by next to nothing, and Bi's in Bi₂Se₃ by over half.", "The remaining notes are on the crystal's structure and ground state.", "In our tests on compounds of Rh, Ir, Pd, Pt or Au with oxygen or a halogen, the gap in r²SCAN+rVV10 was typically 30 to 50% narrower than HSE06's, which may itself be too wide.", "With spin–orbit coupling a gap in r²SCAN+rVV10 is usually too narrow, so it needn't be nearer the real one than the gap without."], "structure": {"cell": {"a": 5.75, "c": 24.418}, "sites": [["Rb", "3a", 0, 0, 0], ["Au", "3b", 0, 0, 0.5], ["I", "6c", 0, 0, 0.3955]], "relaxed_in": "r²SCAN+rVV10", "starting_structure": "a calculated one from the Alexandria database"}, "values": {"sites": {"Au": {"isomer_shift_mm_per_s": null, "quadrupole_splitting_mm_per_s": -4.13, "Vzz_1e21_V_per_m2": -38.9, "asymmetry": 0, "Vzz_axis": "along c (towards a neighbouring I)"}}}, "ground_state": {"method": "r²SCAN+rVV10", "program": "dft", "energy_above_hull_meV_per_atom": 169, "magnetic_order": "none"}, "notes_on_the_results": {"notes": ["The parameters are for atoms at rest. Velocities are for the γ ray of 77.3 keV. The splitting has the sign of eQVzz, for the ground level's tabulated quadrupole moment Q of +547 mb (Stone, IAEA, INDC(NDS)-0833, 2021).", "At Au the isomer shift comes out as +0.80 mm/s.", "By Löwdin's projections in the DFT code, Au's d orbitals hold 9.81 electrons, and dxy + dx²−y² − (dxz + dyz)/2 − dz² is +0.18, with z along the axis of Vzz. These counts move charge from anions to cations, so they compare only between sites with like neighbours, and to about 0.03 electron. A positive imbalance makes Vzz more positive, but uneven p orbitals, which aren't counted, often outweigh it.", "The isomer shift is against a source in Pt, from the density at the nucleus by a straight line that is fitted to the measured shifts of 12 sites. It misses those by nearly a fifth of their range, so the shift isn't given as a value.", "The remaining notes are on the crystal's structure and ground state.", "Another structure of this formula, one from our own calculations in space group I4/mcm, lies 127 meV per atom below the crystal."]}, "run_times": {"this_property": ["r²SCAN+rVV10 single point with electric field gradients (4 atoms, 196 k-points): 4 s on 4 vCPUs (AMD EPYC).", "r²SCAN+rVV10 single point (4 atoms, 196 k-points): 20 s on 4 vCPUs (Intel Xeon).", "Together these used 96 vCPU-seconds."]}}